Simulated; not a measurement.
{"formula": "CaFe2(PO4)2(OH)", "space_group": "Pbam", "property": "orbital make-up of the electronic states", "method": {"name": "r²SCAN+U (U = 2.5 eV on Fe), with Löwdin's projections of the states", "program": "our DFT code", "known_error": "In our tests on eleven compounds of Cr to Ni, VASP's U, which acts on other orbitals than our DFT code's, gave the d states 1 to 9 points more of the valence edge, in one made the lowest empty state another band's, and moved the d states' centre up by up to 0.4 eV and the anion's p down by up to 0.6 in the five where those were compared, while another choice of orbitals often changes a share by 10 to 60% of itself."}, "notes": ["Our DFT code projects the states on free atoms' orbitals, made orthogonal by Löwdin's method, and our own script averages over energy, so counts and shares are approximate.", "A shell's centre is the mean energy of the middle 80% of its filled states, over all its element's atoms, and its marks are the means around their 10% and 90% points. Its count includes its share of the bonds, so a formally empty shell has one too.", "What a shell has below the lowest energy that is counted, as in the 2s bands of N, O and F, is left out, so its count can be short.", "Energies are from the valence-band top, and states are counted down to −12 eV. A shell may have gaps between its marks, so its centre is a mean and needn't be a level. Weight in a distant band can pull a mark far out, and the centre too.", "The U lowers the filled states of the shell that it acts on and raises the empty ones, so these figures depend on its size.", "The shares of the highest filled and the lowest empty state are means over any states that are degenerate with them. Those within 0.3 eV can differ, since a flatter band nearby can outweigh that state.", "The rest of the states lies in shells that aren't named, such as most elements' outer s, or in no orbital, as between the atoms. Most metals' empty p shells aren't projected on, so their neighbours' counts and shares take in part of that weight.", "The empty d shell of Ca is projected on for the shares, and not for the counts.", "The d shell of Ca is wide enough to take in part of the neighbours' states, so its weight in the filled states can be too high.", "The remaining notes are on the crystal's structure and ground state.", "In our tests on oxides, the gap in r²SCAN with a U missed measured ones by 0.5 eV on average, and was about as often too wide as too narrow.", "r²SCAN+U can choose the wrong magnetic order, or give one to a crystal that really has none."], "caution": "The crystal's structure or ground state is in some doubt; see the notes after the results.", "structure": {"cell": {"a": 9.552, "b": 10.821, "c": 6.421}, "sites": [["Ca", "4g", 0.0768, 0.2645, 0], ["Fe", "4e", 0, 0, 0.2624], ["Fe", "4h", 0.1608, 0.4447, 0.5], ["H", "4h", 0.1758, 0.118, 0.5], ["P", "4g", 0.2048, 0.5222, 0], ["P", "4h", 0.0877, 0.7554, 0.5], ["O", "4g", 0.1322, 0.0349, 0], ["O", "4g", 0.1475, 0.6517, 0], ["O", "4h", 0.0502, 0.615, 0.5], ["O", "4h", 0.1606, 0.0285, 0.5], ["O", "4h", 0.2524, 0.2736, 0.5], ["O", "8i", 0.0229, 0.8139, 0.3041], ["O", "8i", 0.1584, 0.4411, 0.1873]], "relaxed_in": "r²SCAN+U (U = 2.5 eV on Fe)", "starting_structure": "a measured one from the Crystallography Open Database"}, "values": {"filled_shells": {"Fe 3d": {"electrons_per_atom": 5.9, "centre_eV": -5.53, "lower_mark_eV": -9.0, "upper_mark_eV": -1.3}, "H 1s": {"electrons_per_atom": 0.3, "centre_eV": -7.99, "lower_mark_eV": -9.3, "upper_mark_eV": -5.8}, "P 3p": {"electrons_per_atom": 1.0, "centre_eV": -7.1, "lower_mark_eV": -8.6, "upper_mark_eV": -4.5}, "O 2p": {"electrons_per_atom": 5.1, "centre_eV": -4.97, "lower_mark_eV": -8.5, "upper_mark_eV": -2.6}}, "shares_within_0.3_eV_of_the_valence_band_top_percent": {"Fe 3d": 92, "O 2p": 8, "the rest": 1}, "shares_within_0.3_eV_of_the_conduction_band_bottom_percent": {"Fe 3d": 91, "O 2p": 7, "the rest": 1}, "shares_of_the_highest_filled_state_percent": {"Fe 3d": 91, "O 2p": 8, "the rest": 1}, "shares_of_the_lowest_empty_state_percent": {"Fe 3d": 93, "O 2p": 5, "the rest": 2}}, "ground_state": {"method": "r²SCAN+U", "program": "our DFT code", "energy_above_hull_meV_per_atom": 0, "magnetic_order": "antiferromagnetic"}, "notes_on_the_results": {"notes": ["The remaining notes are on the crystal's structure and ground state.", "The electrons with a U may settle in several states, and this is the lowest that a search found in this cell."]}, "run_times": {"this_property": ["Our DFT code, r²SCAN+U single point with density of states, 2 runs (120 atoms, 3×3×3 k-mesh, 180-point k-mesh for the density of states, spin-polarised): 53 to 65 min each on 16 vCPUs (AMD EPYC).", "Of these, the runs added for the analysis of the shells (methods run: r²SCAN+U) used 17 vCPU-hours.", "Of these, the runs added for the analysis of the band edges (methods run: r²SCAN+U) used 14 vCPU-hours.", "A calculation may also rest on runs that weren't added for it."]}}